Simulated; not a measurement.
{"guest": "Br", "face": "C54-TiSi₂(111)", "about": "Br in place of Si, from the face inwards. That bears on whether it gathers at the face of a growing film of TiSi2, or is buried in it. The face was cut from the crystal with a = 4.81, b = 8.27, c = 8.54 Å, with Si outermost.", "method": "Plane-wave PAW DFT in VASP 6.6.1, with its usual datasets at 450 eV. rev-vdW-DF2 made the structures, from the proposals of the learned potential PET-MAD. RPBE, BEEF-vdW and r²SCAN+rVV10 are single points on those, with all lengths scaled to each one's own lattice. The face is an ideal one, in a small cell with no other defect, and energies are electronic unless they say otherwise. The slab is Ti18Si36, 10.6 Å thick with its lowest 15 atoms held, in a cell of 0.68 nm² by 24.4 Å. Its k-mesh is 3×2 shifted for structures and 5×4 shifted for energies, which are extrapolated from a Gaussian smearing of 0.2 eV, and have a dipole correction. The slab's runs have no spin, and each state was tested for a magnet from one start in rev-vdW-DF2. As the clean slab relaxed, an atom moved by 1.07 Å from the ideal cut. Against rev-vdW-DF2's, lengths are +0.7% in RPBE, -0.1% in BEEF-vdW, -0.4% in r²SCAN+rVV10. The guest is counted from HBr less ½ H2, in the gas, and the atom that it replaces from solid Si, which needn't be in equilibrium with this compound.", "search": "One Si atom was replaced in each of 4 of its planes. At each site, PET-MAD relaxed 32 starts up to 1.5 Å off the site, and DFT the lowest one or two that stayed within 2.4 Å of it and left the other atoms on theirs. Any structure in which whole planes of the film had slid was set aside, even if lower, since these values are for the unfaulted film. The guest may be lower between the atoms, on top of the face, or where a neighbour has filled the site, none of which is sought here, and nor is any barrier.", "known_errors": ["Our check against measurements, mostly quoted ones, had only lone atoms in pure metals, with no halogen and only two on a lattice site. It added the interstitials' zero-point energies. For the deepest H's energy against the enthalpy of solution in the bulk, in 14 cases (H), rev-vdW-DF2 was off by a mean 0.11 eV (24% of their mean size), and by 21% in the changes between them, which met our mark. The first figure is 42% in RPBE, 52% in BEEF-vdW and 23% in r²SCAN+rVV10. For the face's state against the deepest, beside the enthalpy of segregation, in 15 cases (C, S, Si and H), rev-vdW-DF2 was off by a mean 0.29 eV (23% of their mean size), and by 56% in the changes between them, which missed our mark. The first figure is 25% in RPBE, 25% in BEEF-vdW and 30% in r²SCAN+rVV10. Those on a lattice site were off by 0.70 eV (50%) and 0.75 eV (79%), against measurements that we had marked beforehand as weak.", "In random samples, the differences between a case's states and tops moved by a mean 0.01 eV (1% of their mean size) and at most 0.10 eV, in 174 cases, with two more k-points each way in rev-vdW-DF2. Lone atoms' formation energies then moved by a mean 0.01 eV (1% of their mean size) and at most 0.14 eV, in 171 cases. The Bader charges' grid wasn't tested.", "Our DFT code, a second code with its own datasets, differed on the energies between states and tops by a mean 0.02 eV (1% of their mean size) and at most 0.14 eV, in 122 cases, and in r²SCAN+rVV10 by a mean 0.02 eV (1% of their mean size) and at most 0.15 eV, in 122 cases. It didn't repeat the formation energies.", "On lattice sites, a larger slab moved those differences in rev-vdW-DF2 by a mean 0.11 eV (13% of their mean size) and at most 0.53 eV, in 18 cases, and the formation energies by a mean 0.09 eV (5% of their mean size) and at most 0.59 eV, in 20 cases.", "Between the atoms, a larger slab moved those differences in rev-vdW-DF2 by a mean 0.08 eV (4% of their mean size) and at most 0.37 eV, in 9 cases, and the formation energies by a mean 0.05 eV (4% of their mean size) and at most 0.20 eV, in 9 cases.", "With three times the starts, on the same potential, 1 of 119 states and 1 of 15 tops were new or over 0.05 eV lower."], "sites": [{"site_under_the_outermost_atoms_Å": 0.0, "the_guest_lies": "beside or over the vacancy, rather than in it", "formation_energy_eV": {"rev-vdW-DF2": -1.4, "RPBE": -0.86, "BEEF-vdW": -1.22, "r²SCAN+rVV10": -1.4, "range": "0.54 eV, 44% of their mean size", "signs": "agree"}, "energy_over_that_at_4.4_Å_eV": {"rev-vdW-DF2": -3.43, "RPBE": -3.69, "BEEF-vdW": -3.79, "r²SCAN+rVV10": -3.75, "range": "0.36 eV, 10% of their mean size", "signs": "agree"}, "in_rev-vdW-DF2": {"move_off_the_site_Å": 1.11, "height_over_the_clean_face's_outermost_atoms_Å": 0.65, "nearest_neighbours_Å": {"Ti": [2.75, 2.76, 2.89], "Si": [3.13, 3.36]}, "bader_charge_e": -0.61, "largest_move_of_a_film_atom_Å": 0.22, "it_and_its_neighbours_Å": "Br 0.00 0.00 0.65; Ti -0.94 -1.08 -1.70; Ti 2.03 -0.99 -0.94; Ti -1.55 1.86 -0.93; Si 0.67 0.91 -2.27; Si 0.76 2.93 -0.81"}}, {"site_under_the_outermost_atoms_Å": 0.6, "the_guest_lies": "beside or over the vacancy, rather than in it", "formation_energy_eV": {"rev-vdW-DF2": -0.9, "RPBE": -0.32, "BEEF-vdW": -0.66, "r²SCAN+rVV10": -0.87, "range": "0.58 eV, 84% of their mean size", "signs": "agree"}, "energy_over_that_at_4.4_Å_eV": {"rev-vdW-DF2": -2.93, "RPBE": -3.15, "BEEF-vdW": -3.22, "r²SCAN+rVV10": -3.22, "range": "0.29 eV, 9% of their mean size", "signs": "agree"}, "in_rev-vdW-DF2": {"move_off_the_site_Å": 1.34, "height_over_the_clean_face's_outermost_atoms_Å": 0.35, "nearest_neighbours_Å": {"Ti": [2.61, 2.7, 2.74]}, "bader_charge_e": -0.63, "largest_move_of_a_film_atom_Å": 0.3, "it_and_its_neighbours_Å": "Br 0.00 0.00 0.35; Ti -0.99 1.13 -1.78; Ti 2.07 1.13 -0.95; Ti -1.65 -1.78 -0.92"}}, {"site_under_the_outermost_atoms_Å": 3.1, "the_guest_lies": "in the site", "formation_energy_eV": {"rev-vdW-DF2": 1.99, "RPBE": 2.81, "BEEF-vdW": 2.54, "r²SCAN+rVV10": 2.34, "range": "0.82 eV, 34% of their mean size", "signs": "agree"}, "energy_over_that_at_4.4_Å_eV": {"rev-vdW-DF2": -0.04, "RPBE": -0.01, "BEEF-vdW": -0.02, "r²SCAN+rVV10": -0.01, "range": "0.03 eV, of values near zero", "signs": "too near zero to tell"}, "in_rev-vdW-DF2": {"move_off_the_site_Å": 0.05, "height_over_the_clean_face's_outermost_atoms_Å": -3.13, "nearest_neighbours_Å": {"Ti": [2.54, 2.56, 2.7, 2.76, 2.86], "Si": [2.74, 2.8, 2.8, 2.96, 3.02]}, "bader_charge_e": -0.72, "largest_move_of_a_film_atom_Å": 0.33, "it_and_its_neighbours_Å": "Br 0.00 0.00 -3.13; Ti 0.91 1.04 -1.00; Ti -0.03 -2.05 -4.67; Ti 0.82 0.88 -5.55; Si -2.48 -1.14 -3.38; Ti -2.21 0.97 -1.78; Si -1.50 1.95 -4.45; Si 1.82 2.12 -3.42; Ti 1.52 -2.00 -1.76; Si 2.40 -1.17 -4.41; Si -0.71 -0.78 -0.30"}}, {"site_under_the_outermost_atoms_Å": 4.4, "the_guest_lies": "in the site", "formation_energy_eV": {"rev-vdW-DF2": 2.03, "RPBE": 2.83, "BEEF-vdW": 2.56, "r²SCAN+rVV10": 2.35, "range": "0.80 eV, 33% of their mean size", "signs": "agree"}, "in_rev-vdW-DF2": {"move_off_the_site_Å": 0.06, "height_over_the_clean_face's_outermost_atoms_Å": -4.35, "nearest_neighbours_Å": {"Ti": [2.56, 2.58, 2.69, 2.77, 2.82], "Si": [2.73, 2.76, 2.85, 2.95, 2.96]}, "bader_charge_e": -0.72, "largest_move_of_a_film_atom_Å": 0.35, "it_and_its_neighbours_Å": "Br 0.00 0.00 -4.35; Ti -2.38 -0.89 -4.66; Ti 1.52 2.07 -4.67; Ti 2.21 -0.95 -5.56; Si -0.06 -2.10 -6.09; Si 0.86 1.30 -2.08; Ti -1.51 1.98 -5.56; Ti -0.75 -0.83 -1.76; Si 1.53 -1.97 -2.98; Si 0.75 1.10 -6.99; Si -2.39 1.18 -3.05"}}], "run_times": ["rev-vdW-DF2 single points on a crystal at several volumes in VASP, 2 runs (2 to 6 atoms): 395 to 784 s each on 16 vCPUs (AMD EPYC).", "RPBE single points on a crystal at several volumes in VASP, 2 runs (2 to 6 atoms): 23 to 281 s each on 16 vCPUs (AMD EPYC).", "BEEF-vdW single points on a crystal at several volumes in VASP, 2 runs (2 to 6 atoms): 395 to 917 s each on 16 vCPUs (AMD EPYC).", "r²SCAN+rVV10 single points on a crystal at several volumes in VASP, 2 runs (2 to 6 atoms): 367 to 1,004 s each on 16 vCPUs (AMD EPYC).", "a search with the learned potential PET-MAD, 5 runs (54 atoms): 44 to 59 s each on 16 vCPUs (AMD EPYC).", "rev-vdW-DF2 relaxation of a slab in VASP, with the learned potential PET-MAD choosing the steps, 7 runs (54 atoms): 446 to 732 s each on 16 vCPUs (AMD EPYC, Intel Xeon).", "rev-vdW-DF2 single point on a slab in VASP, with Bader's charges by critic2, 5 runs (54 atoms): 599 to 795 s each on 16 vCPUs (AMD EPYC).", "RPBE, BEEF-vdW and r²SCAN+rVV10 single points on a slab in VASP, 5 runs (54 atoms): 1,650 to 4,107 s each on 16 vCPUs (AMD EPYC, Intel Xeon).", "rev-vdW-DF2 test for spin in VASP, 5 runs (54 atoms): 743 to 1,102 s each on 16 vCPUs (AMD EPYC, Intel Xeon).", "rev-vdW-DF2 relaxation of a molecule, and its single points in four functionals, in VASP, 2 runs (2 atoms): 132 to 145 s each on 16 vCPUs (AMD EPYC)."]}